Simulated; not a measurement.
{"material": "amorphous In₈₁Ge₁₀Mg₉ oxide", "family": "amorphous oxide semiconductors", "design": {"base": "In", "second": "Mg", "second_percent": 9, "third": "Ge", "third_percent": 10, "fourth": null, "fourth_percent": 0}, "nominal_atomic_percent": {"Ge": 3.99, "In": 32.34, "Mg": 3.59, "O": 60.08}, "method": "The learned potential PET-MAD-S 1.6 cooled 6 melts of about 99 atoms (starting temperature 3100 to 3300 K) at 68 to 73 K/ps, with its pressure corrected to DFT's, to 45% of their starting temperature, and then to 300 K in a few ps. r²SCAN+rVV10 then relaxed each glass's atoms and volume at 0 K. Springs kept the hot anions from pairing. So fast a quench leaves more disorder than a real glass has, and the composition may really crystallise or unmix. VASP then calculated the cells in r²SCAN+rVV10 at one k-point, without spin. A cell counts as relaxed if no force is over 0.15 eV/Å. A learned potential proposes how the ions follow a strain or a field, and directions in which it slides are pinned. That can leave one cell's modulus a fifth too high. The moduli are Voigt's averages, an upper bound. Neighbours are counted within 1.32 times the cation's usual distance to its three nearest anions, and their means are over the cations. The mean bond length averages each kind of bond's median. The formation energy is from the elements' crystals and molecules, whose runs had their own cutoff and k-meshes, with no correction. The electrons' responses are plain r²SCAN's. ε∞ is from our DFT code, by perturbation theory on a 3×3×3 mesh, with the cells as VASP had relaxed them. The ions' part of κ is VASP's, with Born charges from a finite field at one k-point. The spectrum is VASP's, of independent electrons on a 3×3×3 mesh, with the empty bands raised by HSE06's shift. Tauc's line is fitted where α is 30,000 to 200,000 per cm, and no gap is given where it ends well below the cells' lowest transitions. The index is at 633 nm, from our DFT code's ε∞, with that spectrum's dispersion.", "check_against_measurements": {"summary": "Against measurements on dense films and bulk glasses of oxides and oxynitrides, this method's mean error, and its root-mean-square error in a change, were: density 1% low and 5% (45 cases); Young's modulus 18% low and 21% (29 cases); index 1% high and 3% (34 cases); dielectric constant κ 3% low and 37% (76 cases); Tauc gap 13% low and 23% (31 cases, and 1 with no value). Over amorphous materials of all sorts, they were 1% high and 2% for 50 bond lengths, and 1% high and 13% for 53 coordination numbers. No formation energy or thermal conductivity was compared. Those cases had ε∞ from VASP's finite field at one k-point, so the index and κ with our DFT code's ε∞ haven't been compared with measurements.", "properties": {"density": {"bar": "met", "least_change_taken_as_resolved": "12%"}, "Young's modulus": {"bar": "missed, with an error in a change of 21% (23% among films), against a bar of 11% and 64% for predicting no change", "least_change_taken_as_resolved": "26%"}, "refractive index": {"bar": "missed, with an error in a change of 4.1% among films, against a bar of 3.5% and 19% for predicting no change", "least_change_taken_as_resolved": "7%"}, "dielectric constant κ": {"bar": "missed, with an error in a change of 37% (45% among films), against a bar of 15% and 90% for predicting no change", "least_change_taken_as_resolved": "57%"}, "mean bond length": {"bar": "missed, with an error in a change of 2.7% among films, against a bar of 2% and 22% for predicting no change", "least_change_taken_as_resolved": "4%"}, "mean coordination number": {"bar": "missed, with an error in a change of 13% (15% among films), against a bar of 10% and 69% for predicting no change", "least_change_taken_as_resolved": "17%"}}}, "density_g_per_cm3": {"mean": 6.439, "standard_error": 0.038, "cells": 6}, "youngs_modulus_gpa": {"mean": 107.658, "standard_error": 4.105, "cells": 6}, "refractive_index": {"mean": 2.124, "standard_error": 0.007, "cells": 4}, "static_dielectric_constant": {"mean": 15.282, "standard_error": 0.539, "cells": 4}, "mean_coordination": {"mean": 5.451, "standard_error": 0.039, "cells": 6}, "mean_bond_length_angstrom": {"mean": 2.123, "standard_error": 0.003, "cells": 6}, "formation_energy_ev_per_atom": {"mean": -1.869, "standard_error": 0.004, "cells": 6}, "reuss_lower_bound_on_youngs_modulus_gpa": 97.88, "neighbours": {"Ge": {"O": {"number": 4.417, "median_distance_angstrom": 1.787}}, "In": {"O": {"number": 5.63, "median_distance_angstrom": 2.164}}, "Mg": {"O": {"number": 5.0, "median_distance_angstrom": 2.045}}, "O": {"Ge": {"number": 0.297, "median_distance_angstrom": 1.787}, "In": {"number": 3.028, "median_distance_angstrom": 2.164}, "Mg": {"number": 0.294, "median_distance_angstrom": 2.045}}}, "notes_on_the_results": {"remarks": ["HSE06's highest filled and lowest empty levels at Γ, which may be a defect's, lie 2.36, 2.02, 2.23, 2.47 eV apart in the cells. It puts the six levels on each side of the gap 1.07 eV further apart, on average, than r²SCAN does.", "No Tauc gap is given, since the fitted line ends below the cells' lowest transitions.", "The cells' own indices are 2.122, 2.112, 2.145, 2.118, and those cells' mean density is 6.439 g/cm³."]}, "run_times": ["r²SCAN response to a field in our DFT code, 4 runs (98 to 100 atoms): 27 to 31 s each on one H100."]}